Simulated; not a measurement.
{"formula": "CeSn3", "space_group": "Pm-3m", "property": "orbital make-up of the electronic states", "method": {"name": "r²SCAN, with Löwdin's projections of the states", "program": "our DFT code", "known_error": "In our tests on 61 crystals, our DFT code and VASP agreed within 0.05 eV on a centre and 1 point on a share nine times in ten, but another choice of orbitals often changes a share by 10 to 60% of itself, and typically moves a centre by 0.1 eV, or by 0.3 for an early metal's d and 0.7 for a metal's p."}, "notes": ["Our DFT code projects the states on free atoms' orbitals, made orthogonal by Löwdin's method, and our own script averages over energy, so counts and shares are approximate.", "A shell's centre is the mean energy of the middle 80% of its filled states, over all its element's atoms, and its marks are the means around their 10% and 90% points. Its count includes its share of the bonds, so a formally empty shell has one too.", "Energies are from the Fermi level, and states are counted down to −12 eV, or −17 for Ce 5d, Sn 5s and Sn 5p. A shell may have gaps between its marks, so its centre is a mean and needn't be a level. Weight in a distant band can pull a mark far out, and the centre too.", "Densities of states are of both spins, and are converged to about 5%, except beside narrow peaks and in dips. Those at the Fermi level are averaged over about 0.1 eV, so beside a steep edge they take in its tail.", "The rest of the states lies in shells that aren't named, such as most elements' outer s, or in no orbital, as between the atoms. Most metals' empty p shells aren't projected on, so their neighbours' counts and shares take in part of that weight.", "The d shell of Ce is wide enough to take in part of the neighbours' states, so its weight in the filled states and at the Fermi level can be too high.", "These states are calculated without spin–orbit coupling, which would split Ce 4f and Sn 5p.", "The remaining notes are on the crystal's structure and ground state.", "r²SCAN leaves the 4f electron of trivalent Ce at the Fermi level, which can make an insulator a metal. A partly filled 4f shell has several states in r²SCAN, and a calculation can end in one that is up to 0.1 eV per atom above the lowest.", "r²SCAN can give a metal moments that are too large, or that the real one lacks, and can choose the wrong order."], "caution": "The crystal's structure or ground state is in some doubt; see the notes after the results.", "structure": {"cell": {"a": 4.737}, "sites": [["Ce", "1a", 0, 0, 0], ["Sn", "3c", 0, 0.5, 0.5]], "relaxed_in": "r²SCAN", "starting_structure": "a measured one from the Crystallography Open Database"}, "values": {"filled_shells": {"Ce 5d": {"electrons_per_atom": 2.4, "centre_eV": -3.01, "lower_mark_eV": -7.5, "upper_mark_eV": -0.7}, "Ce 4f": {"electrons_per_atom": 1.2, "centre_eV": -0.45, "lower_mark_eV": -1.5, "upper_mark_eV": -0.1}, "Sn 5s": {"electrons_per_atom": 1.5, "centre_eV": -7.11, "lower_mark_eV": -9.6, "upper_mark_eV": -2.7}, "Sn 5p": {"electrons_per_atom": 2.4, "centre_eV": -2.89, "lower_mark_eV": -7.4, "upper_mark_eV": -0.7}}, "states_at_the_fermi_level_per_eV_per_atom": 0.76, "mean_states_per_eV_per_atom_in_ranges_from_the_fermi_level": {"−1.5 to 0 eV": 0.62, "−0.3 to 0 eV": 0.84, "0 to 0.3 eV": 0.85, "0 to 1.5 eV": 1.9}, "shares_at_the_fermi_level_percent": {"Sn 5p": 40, "Ce 4f": 36, "Ce 5d": 13, "Sn 5s": 8, "the rest": 3}, "states_at_the_fermi_level_per_eV_per_atom_of_its_element": {"Ce 5d": 0.41, "Ce 4f": 1.1, "Sn 5s": 0.077, "Sn 5p": 0.4}}, "ground_state": {"method": "r²SCAN", "program": "our DFT code", "energy_above_hull_meV_per_atom": 0, "magnetic_order": "ferromagnetic", "kind_of_order_is_decided_in_this_method": false}, "notes_on_the_results": {"notes": ["Within 1.5 eV of the Fermi level the density of states, per eV and atom and averaged over about 0.1 eV, is highest (5.00) at +1.45 eV. Within 1.5 eV of the Fermi level it is lowest (0.39) at −1.45 eV.", "The remaining notes are on the crystal's structure and ground state.", "The magnetic order is undecided, since the lowest states are too close to rank with confidence.", "A distortion to a lower symmetry strains the crystal by up to 0.8%, which is averaged out in the structure that is given.", "Spin–orbit coupling takes the ground state's density of states at the Fermi level from 0.76 to 0.31 per eV per atom. So large a change may come from a sharp peak, and is then unreliable."]}, "run_times": {"this_property": ["Our DFT code, r²SCAN single point with density of states (8 atoms, 288 k-points, 1,400-point k-mesh for the density of states, spin-polarised): 55 s on 16 vCPUs (AMD EPYC)."]}}